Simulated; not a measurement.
{"formula": "C12H22N10O8", "space_group": "P-1", "property": "effective masses", "method": {"name": "r²SCAN+rVV10 without spin–orbit coupling or phonons, as the bare bands' conductivity masses, averaged over each edge's carriers at 300 K", "program": "The DFT code and BoltzTraP2 26.3.1"}, "notes": ["A carrier's mass is the harmonic mean over directions.", "The distance to the next band is the least at one k-point, among the states within 0.1 eV of the edge.", "A density-of-states mass gives the effective density of states at 300 K, and can lie under the conductivity mass where a band isn't parabolic.", "Values are capped at 50 mₑ. A heavier mass is only rough, and the interpolation's noise can make it far too light.", "Coordinates of k are in the reciprocal axes of the conventional cell.", "The remaining notes are on the crystal's structure and ground state.", "In a crystal of molecules, the gap in r²SCAN+rVV10 was typically 35 to 45% narrower than by G₀W₀ in our tests."], "caution": "Some of these results are doubtful; see the notes after them.", "values": {"electron_mass_mₑ": 2.3, "electron_masses_by_direction_mₑ": {"along a": 0.77, "at 16° from c": "over 50", "at 16° from the normal to the ac plane": "over 50"}, "electron_density_of_states_mass_mₑ": 7.4, "effective_density_of_conduction_states_at_300_K_per_cm3": 5.1e+20, "conduction_bottom_at": "zone-boundary point k = (0, 0.5, 0)", "distance_to_the_next_conduction_band_eV": 1.89, "hole_mass_mₑ": 19, "hole_masses_by_direction_mₑ": {"at 22° from [111]": 12, "at 15° from [1−10]": 22, "at 11° from [10−1]": 40}, "hole_density_of_states_mass_mₑ": 9.9, "effective_density_of_valence_states_at_300_K_per_cm3": 7.8e+20, "valence_top_at": "zone-boundary point k = (0.5, 0, 0)", "distance_to_the_next_valence_band_eV": 0.0}, "structure": {"cell": {"a": 6.305, "b": 7.412, "c": 9.514, "alpha": 99.26, "beta": 92.37, "gamma": 91.96}, "sites": [["C", "2i", 0.0187, 0.2451, 0.1467], ["C", "2i", 0.1494, 0.2843, 0.2817], ["C", "2i", 0.1704, 0.8463, 0.8433], ["C", "2i", 0.2007, 0.8754, 0.6947], ["C", "2i", 0.214, 0.3548, 0.9482], ["C", "2i", 0.2618, 0.8739, 0.9833], ["H", "2i", -0.0075, 0.7362, 0.5259], ["H", "2i", 0.0974, 0.0665, 0.3907], ["H", "2i", 0.1658, 0.4286, 0.3274], ["H", "2i", 0.1534, 0.4367, 0.8714], ["H", "2i", 0.1752, 0.814, 0.2655], ["H", "2i", 0.2369, 1.016, 0.6803], ["H", "2i", 0.3063, 0.2273, 0.2759], ["H", "2i", 0.3117, 0.2489, 0.8942], ["H", "2i", 0.3094, 0.441, 0.0329], ["H", "2i", 0.3186, 0.7872, 0.642], ["H", "2i", 0.3389, 0.824, 0.3933], ["O", "2i", 0.1833, 0.4564, 0.6061], ["O", "2i", 0.1914, 0.8509, 0.3692], ["O", "2i", 0.4034, 0.2382, 0.5578], ["O", "2i", 0.4842, 0.4678, 0.7272], ["N", "2i", 0.0172, 0.1839, 0.3757], ["N", "2i", 0.0369, 0.2724, 0.0109], ["N", "2i", 0.1328, 0.7997, 0.0707], ["N", "2i", 0.3582, 0.3893, 0.6312], ["N", "2i", 0.4451, 0.9655, 0.0444]], "relaxed_in": "r²SCAN+rVV10", "starting_structure": "a measured one from the Crystallography Open Database"}, "ground_state": {"method": "r²SCAN+rVV10", "program": "dft", "energy_above_hull_meV_per_atom": 373, "magnetic_order": "none"}, "notes_on_the_results": {"notes": ["Electrons, whose edge lies at the zone-boundary point k = (0, 0.5, 0): 0.77 mₑ along a, 700 at 16° from c and 780 at 16° from the normal to the ac plane, with a harmonic mean of 2.31. Their density-of-states mass, with all bands and valleys, is 7.41 mₑ. At the edge's own wavevector, the next band lies 2.00 eV higher. Among the states within 0.1 eV of the edge, that vertical distance falls to about 1.89 eV.", "A check of the slopes at some points suggests that the interpolation makes the holes about 8% too heavy.", "The remaining notes are on the crystal's structure and ground state.", "Its volume ends 5% smaller than in the measured structure from which it began. The calculation leaves out thermal and zero-point expansion."], "on_the_method": {"known_error": "We have no test on crystals of molecules or on bands as narrow as its holes', whose masses depend strongly on the functional, and whose real carriers often hop as small polarons."}}, "run_times": {"this_property": ["r²SCAN+rVV10 single point with band energies, 6 runs (52 atoms, 24 k-points): from 10 s (bands at 1 k-point) to 73 s (bands at 320 k-points) on 16 vCPUs, summing to 2.6 min.", "BoltzTraP2, band interpolation and Boltzmann transport (52 atoms, 6 bands, 599 irreducible k-points): 8 s on 4 vCPUs (AMD EPYC).", "Together these used 42 vCPU-minutes."]}}